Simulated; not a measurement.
{"formula": "Pd3Au", "space_group": "Pmmn", "property": "plasma frequency and Fermi velocity", "method": {"name": "r²SCAN", "program": "The DFT code and BoltzTraP2 26.3.1", "known_error": "In our tests on 28 metals, its plasma frequencies missed the measured ones by 13% in the median and were mostly too high, most of all in the magnets Fe and FeSn, at 1.7 and 2.6 times the measured."}, "notes": ["BoltzTraP2 interpolated the bands from 4872 irreducible k-points. The sums over the Fermi surface are at 300 K, without spin–orbit coupling. The plasma frequency is Drude's, unscreened. All electrons are taken to have one mean free path λ, which isn't calculated. Correlations that make electrons heavier are left out.", "These are the figures of the magnetic order that is given, and can change much with that order."], "caution": "The crystal's structure or ground state is in some doubt; see the notes after the results.", "structure": {"origin_choice": 2, "cell": {"a": 4.664, "b": 5.57, "c": 4.818}, "sites": [["Pd", "2a", 0.25, 0.25, 0.1702], ["Pd", "4e", 0.25, 0.0008, 0.6664], ["Au", "2b", 0.25, 0.75, 0.1669]], "relaxed_in": "r²SCAN", "starting_structure": "a calculated one from the Open Quantum Materials Database"}, "values": {"plasma_frequency_eV": 3.82, "rms_fermi_velocity_1e5_m_per_s": 2.82, "resistivity_times_mean_free_path_1e-16_ohm_m2": 12.3, "lowest_plasma_frequency_eV": 3.38, "highest_plasma_frequency_eV": 4.48, "resistivity_times_mean_free_path_along_best_axis_1e-16_ohm_m2": 10.0, "resistivity_times_mean_free_path_along_worst_axis_1e-16_ohm_m2": 14.7, "spin_polarisation_of_current_percent": -1}, "ground_state": {"method": "r²SCAN", "program": "dft", "energy_above_hull_meV_per_atom": 27, "magnetic_order": "ferromagnetic"}, "notes_on_the_results": {"notes": ["The plasma frequency is 4.48 eV along b, 3.51 along c and 3.38 along a, with a root mean square of 3.82.", "The resistivity times λ is 10.0 × 10⁻¹⁶ Ω m² along b, 13.3 along c and 14.7 along a, with a harmonic mean of 12.3.", "The mean plasma frequency is 2.69 eV for the majority spin and 2.72 eV for the minority spin, which add in squares. In these sums the two spins have 0.12 and 0.98 states per eV and atom, with root-mean-square velocities of 6.02 and 2.12 × 10⁵ m/s. With one relaxation time, the current's spin polarisation is 1%, in favour of the minority spin.", "The remaining notes are on the crystal's structure and ground state.", "The crystal lies 27 meV per atom above another structure of this formula, one built by analogy with a form of Pd₃Cu, in space group I4/mmm.", "DFT often gives a metal weak moments that the real one lacks, so this one's may not be real."]}, "run_times": {"this_property": ["r²SCAN single point with band energies, 23 runs (8 atoms, 720 k-points, spin-polarised): from 14 s (bands at 443 k-points) to 2.0 min (bands at 320 k-points) on 16 vCPUs, summing to 15 min.", "BoltzTraP2, band interpolation and Boltzmann transport, 4 runs (8 atoms): from 21 s (20 bands, 108 irreducible k-points) to 43 s (21 bands, 1,881 irreducible k-points) on 4 vCPUs (Intel Xeon), summing to 1.9 min.", "BoltzTraP2, band interpolation and Boltzmann transport (8 atoms, 21 bands, 4,872 irreducible k-points): 1.8 min on 32 vCPUs (Intel Xeon).", "Together these used 5.1 vCPU-hours."]}}